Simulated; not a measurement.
{"formula": "V2O5", "space_group": "Pnma", "property": "point defect", "of": {"defect": "F on O's site", "site": ["O", "4c", 0.2882, 0.25, 0.8826]}, "method": {"name": "HSE06 supercell at one k-point, with the atoms held where r²SCAN+rVV10 left them after a search in PBEsol, and corrected for its size", "program": "VASP 6.6.1, with our DFT code for the band gap and the permittivities, and pydefect 0.10.1 for the correction", "known_error": "Twenty donors' levels were 0.13 eV from measured ones on average, but the eight deeper than 0.1 eV were 0.3 off and the worst 1.2."}, "notes": ["Charges from +1 to −1 were calculated, in a supercell of 84 atoms whose images lie 9.8 Å apart. There, at one mean-value k-point, away from Γ, VASP relaxed nine defect structures with PBEsol, and then, with r²SCAN+rVV10, the best at each charge that the defect held. A relaxation stops, often at its first step in the second functional, once it is predicted to gain under 4 meV more in the first or 8 meV in the second, and that gain is counted. One that runs out of steps may have up to 50 meV left. The size correction (after Kumagai and Oba) uses a static permittivity of 7 to 21 by axis. Of three sites it is on the one that is lowest at a charge of +1, by 0.22 and 0.23 eV in PBEsol. Its other charges were started only there, and on another site its levels may differ. Of the five sites that O has, only three were calculated.", "Only the nearest neighbours are listed, so longer bonds may be left out.", "In such a compound of V, HSE06's gap may be too wide as well as too narrow, and the levels' depths err with it.", "The remaining notes are on the crystal's structure and ground state.", "In our tests on thirteen oxides of pentavalent V, the gap in r²SCAN was from 13% narrower than the measured one to 30% wider, and more often wider."], "caution": "Some of these results are doubtful; see the notes after them.", "structure": {"cell": {"a": 9.897, "b": 3.555, "c": 9.849}, "sites": [["V", "4c", 0.0703, 0.25, 0.1064], ["V", "4c", 0.374, 0.25, 0.0168], ["O", "4c", 0.0711, 0.25, 0.5372], ["O", "4c", 0.2441, 0.25, 0.1437], ["O", "4c", 0.2882, 0.25, 0.8826], ["O", "4c", 0.4359, 0.25, 0.544], ["O", "4c", 0.4955, 0.25, 0.2523]], "relaxed_in": "r²SCAN+rVV10", "starting_structure": "a calculated one from the Materials Project"}, "values": {"host_band_gap_eV": 3.56, "stable_charges": [1, 0], "transition_levels": [{"charges": "+1/0", "above_valence_band_eV": 2.51, "below_conduction_band_eV": 1.05}]}, "ground_state": {"method": "r²SCAN+rVV10", "program": "our DFT code", "energy_above_hull_meV_per_atom": 26, "magnetic_order": "none"}, "notes_on_the_results": {"notes": ["VASP then ran HSE06 on two of the defect's structures and on the perfect cell, with the atoms held. Those are the states that were stable in r²SCAN or might become so, and the hybrid hasn't tested any other charge. The valence-band top is the perfect cell's highest level, moved by r²SCAN's step from its k-point to the true top, and the gap of 3.6 eV is HSE06's by our DFT code.", "As the Fermi level rises through the gap, the defect's charge goes from +1 to 0. (+1/0) lies 2.51 eV above the valence-band top and 1.05 eV below the conduction-band bottom. No negative state was found to be stable in the gap.", "Counting from the valence-band top, the study from r²SCAN+rVV10's energies, in the same gap, has (+1/0) at 2.58 eV.", "At a charge of +1, it has 1 V at 1.75 Å, where O had 1 V at 1.57 Å. At a charge of 0, with one unpaired electron and 73% of the atoms' spin on two V, it has 1 V at 1.75 Å, where O had 1 V at 1.57 Å.", "At a charge of 0, HSE06 leaves a force of 1.4 eV/Å, net of any in the perfect cell, on an atom, so that state might gain up to some tenths of an eV by relaxing.", "The remaining notes are on the crystal's structure and ground state.", "The crystal lies 26 meV per atom above another structure of this formula, one from our own calculations in space group P4/n."]}, "run_times": {"this_property": ["Our DFT code, r²SCAN single point (28 atoms, 32 k-points): 16 s on 4 vCPUs (AMD EPYC).", "Our DFT code, r²SCAN single point (28 atoms, 108 k-points): 9 s on 16 vCPUs (AMD EPYC).", "Our DFT code, r²SCAN single point with band energies, 3 runs (28 atoms, 32 k-points): from 8 s (bands at 30 k-points) to 13 s (bands at 67 k-points) on 16 vCPUs (AMD EPYC), summing to 29 s.", "Our DFT code, r²SCAN single point with band energies (28 atoms, 72 k-points, bands at 4 k-points): 19 s on 4 vCPUs (AMD EPYC).", "Our DFT code, HSE06 single point with band energies (28 atoms, 32 k-points, bands at 2 k-points): 3.0 min on 16 vCPUs (AMD EPYC).", "Our DFT code, r²SCAN DFPT Γ-point phonons, permittivity and Born charges with their ground state (28 atoms, 40 k-points, further k-points of its own for the field's response): 83 s on 16 vCPUs (AMD EPYC).", "pydefect, finite-size charge corrections, 9 runs: 2 to 3 s each on 4 vCPUs, summing to 19 s.", "Its runs, timed or not, include those on the perfect crystal, and the semilocal search for the defect's structures."]}}